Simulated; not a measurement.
{"formula": "Ni2HfSn", "space_group": "Fm-3m", "property": "vacancy", "of": {"defect": "Ni vacancy", "charge": 0}, "method": {"name": "r²SCAN supercell, relaxed in a fixed cell", "program": "dft", "known_error": "In 25 pure metals the vacancy's energy was 0.3 eV from the measured one on average and up to 1.1 eV off; no alloy or metallic compound was checked, and of magnetic compounds only two oxides, whose O vacancies were 0.3 and 0.9 eV too high."}, "notes": ["It is in a supercell of 64 atoms that repeats every 10.8 Å.", "In the compound the chemical potential of Ni is at most its element's, and wherever it is lower, the vacancy costs less by as much.", "The values leave out spin–orbit coupling.", "The remaining notes are on the crystal's structure and ground state.", "A real form can lie above another if it is made at high pressure or temperature. DFT can also misrank two forms, as r²SCAN puts rutile above anatase, and hcp Co above bcc."], "values": {"formation_energy_with_its_atom_put_in_its_element_eV": 0.3, "the_same_with_no_atom_moved_eV": 0.42, "element_as": "ferromagnetic fcc Ni (space group Fm-3m)", "change_of_net_moment_muB": 0.0}, "structure": {"cell": {"a": 6.227}, "sites": [["Ni", "8c", 0.25, 0.25, 0.25], ["Hf", "4a", 0, 0, 0], ["Sn", "4b", 0.5, 0.5, 0.5]], "relaxed_in": "r²SCAN", "starting_structure": "a measured one from the Crystallography Open Database"}, "ground_state": {"method": "r²SCAN", "program": "dft", "energy_above_hull_meV_per_atom": 71, "magnetic_order": "none"}, "notes_on_the_results": {"notes": ["Relaxing moves the nearest atoms: 4 Hf by 0.07 Å inwards; 4 Sn by 0.01 Å outwards; 6 Ni by 0.02 Å inwards.", "A learned potential (PET-OMat) gave DFT its first guess, and found no other low minimum by pushing the atoms around this vacancy.", "The remaining notes are on the crystal's structure and ground state.", "Another structure of this formula, one from OQMD in space group P6_3/mmc, lies 25 meV per atom below the crystal."]}, "run_times": {"this_property": ["The learned potential PET-OMat, relaxations of a supercell with a vacancy (63 atoms, 1 defect position): 22 s on 16 vCPUs (AMD EPYC).", "r²SCAN relaxation in a fixed cell, 2 runs (3×3×3 k-mesh): 37 s (64 atoms, 4 steps) and 41 s (63 atoms, 5 steps) on 16 vCPUs (AMD EPYC).", "r²SCAN single point, 4 runs (63 atoms): from 23 s (3×3×3 k-mesh) to 1.7 min (6×6×6 k-mesh) on 16 vCPUs (AMD EPYC), summing to 4.3 min.", "r²SCAN single point, 2 runs (4 atoms): 5 s (432 k-points) and 10 s (3,456 k-points) on 4 vCPUs (AMD EPYC).", "Together these used 97 vCPU-minutes.", "Its runs, timed or not, include those on the perfect crystal, but not any shared ones behind its element's energy."]}}